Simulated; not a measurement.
{"formula": "Zn(HSeO3)2·2H2O", "space_group": "P2_1/c", "property": "effective masses", "method": {"name": "r²SCAN+rVV10 without spin–orbit coupling or phonons, as the bare bands' conductivity masses, averaged over each edge's carriers at 300 K", "program": "The DFT code and BoltzTraP2 26.3.1", "known_error": "We have no test on bands as narrow as its holes', whose masses depend strongly on the functional, and whose real carriers often hop as small polarons, while in our tests the electrons' masses of 12 semiconductors were 8% off HSE06's."}, "notes": ["The layers lie in the bc plane.", "A carrier's mass is the harmonic mean over directions.", "The distance to the next band is the least at one k-point, among the states within 0.1 eV of the edge.", "Coordinates of k are in the reciprocal axes of the conventional cell.", "The remaining notes are on the crystal's structure and ground state.", "The gap in r²SCAN+rVV10 is typically 20 to 30% too narrow, by our tests."], "caution": "Some of these results are doubtful; see the notes after them.", "values": {"electron_mass_mₑ": 2.2, "electron_masses_by_direction_mₑ": {"along c": 1.1, "along b": 4.2, "normal to the bc plane": 4.4}, "electron_mass_within_layers_mₑ": 1.8, "electron_density_of_states_mass_mₑ": 2.6, "effective_density_of_conduction_states_at_300_K_per_cm3": 1.1e+20, "conduction_bottom_at": "zone-boundary point k = (0.5, 0, 0)", "distance_to_the_next_conduction_band_eV": 0.26, "hole_mass_mₑ": 8.8, "hole_masses_by_direction_mₑ": {"along c": 5.8, "normal to the bc plane": 11, "along b": 13}, "hole_mass_within_layers_mₑ": 8.0, "hole_density_of_states_mass_mₑ": 16, "effective_density_of_valence_states_at_300_K_per_cm3": 1.6e+21, "valence_top_at": "near k = (0.33, 0, −0.53)", "distance_to_the_next_valence_band_eV": 0.0}, "structure": {"cell": {"a": 7.065, "b": 6.8, "c": 8.376, "beta": 120.75}, "sites": [["Zn", "2a", 0, 0, 0], ["H", "4e", 0.1121, 0.2152, 0.3725], ["H", "4e", 0.2028, 0.1602, 0.5825], ["H", "4e", 0.495, 0.5279, 0.2634], ["Se", "4e", 0.3344, 0.7354, 0.3899], ["O", "4e", 0.0811, 0.679, 0.3454], ["O", "4e", 0.1963, 0.2332, 0.0016], ["O", "4e", 0.2891, 0.5682, 0.7534], ["O", "4e", 0.3455, 0.5441, 0.2455]], "relaxed_in": "r²SCAN+rVV10", "starting_structure": "a measured one from the Crystallography Open Database"}, "ground_state": {"method": "r²SCAN+rVV10", "program": "dft", "energy_above_hull_meV_per_atom": 0, "magnetic_order": "none"}, "notes_on_the_results": {"notes": ["HSE06 puts the valence top at Γ, so the holes' masses may differ from these.", "The remaining notes are on the crystal's structure and ground state.", "Its volume ends 5% smaller than in the measured structure from which it began. The calculation leaves out thermal and zero-point expansion."]}, "run_times": {"this_property": ["r²SCAN+rVV10 single point with band energies, 6 runs (34 atoms, 30 k-points): from 7 s (bands at 1 k-point) to 38 s (bands at 278 k-points) on 16 vCPUs (AMD EPYC), summing to 2.5 min.", "BoltzTraP2, band interpolation and Boltzmann transport (34 atoms, 10 bands, 546 irreducible k-points): 5 s on 4 vCPUs (AMD EPYC).", "Together these used 41 vCPU-minutes."]}}